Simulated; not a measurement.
{"formula": "Rb3PrTm2Se6", "space_group": "C2/m", "property": "relaxed structure and formation energy", "method": {"name": "r²SCAN+rVV10", "program": "our DFT code"}, "notes": ["A learned potential took the relaxation's first steps, and DFT finished it. No distortion of lower symmetry was looked for, except any that an order of spins or orbitals brings, so the crystal may be unstable against one.", "The hull is built from a list of measured and predicted phases of these elements, in the same method. Most of those were relaxed by a learned potential and then loosely by DFT, which in a few left the potential's cell as it was.", "A label such as Rb1 counts that element's sites, in the structure's order.", "The formation energy is relative to bcc Rb, double hcp Pr, hcp Tm (taken without spin, though weak 5d moments would lower that metal by about 25 meV per atom in r²SCAN with 4f frozen) and trigonal Se.", "Our list of phases has no other structure of this formula, so none was compared.", "Pr and Tm are calculated as trivalent, with their 4f electrons held in the core, so those moments and levels are left out. Their PAW files are pslibrary's, regenerated with an added f projector that was set by agreement with VASP.", "Holding 4f in the core leaves false steps in formation energy from one lanthanide to the next. The energy above the hull mostly cancels these steps. A frozen 4f shell overstates the lanthanides' contraction. In our r²SCAN tests against measured cells, insulators' volumes were typically 2% too large with Pr or Nd and 1 to 2% too small with Dy to Tm, against 0.5% too large with Y, La or Lu. Tm's empty 4f level may really lie below the conduction band, and narrow the gap.", "The gap in r²SCAN+rVV10 is usually too narrow, unless a real 4f level lies inside it."], "structure": {"cell": {"a": 7.299, "b": 12.644, "c": 8.266, "beta": 107.15}, "sites": [["Rb", "2a", 0, 0, 0], ["Rb", "4g", 0, 0.3367, 0], ["Pr", "2d", 0, 0.5, 0.5], ["Tm", "4h", 0, 0.167, 0.5], ["Se", "4i", 0.2187, 0, 0.697], ["Se", "8j", 0.2397, 0.3265, 0.6983]], "relaxed_in": "r²SCAN+rVV10", "before_relaxation": {"source": "a calculated one from the Alexandria database", "space_group": "C2/m", "cell": {"a": 7.389, "b": 12.799, "c": 8.373, "beta": 107.14}, "sites": [["Rb", "2a", 0, 0, 0], ["Rb", "4g", 0, 0.3357, 0], ["Pr", "2d", 0, 0.5, 0.5], ["Tm", "4h", 0, 0.1669, 0.5], ["Se", "4i", 0.2192, 0, 0.6955], ["Se", "8j", 0.2385, 0.327, 0.6962]]}}, "values": {"formation_energy_eV_per_atom": -2.017, "energy_above_hull_meV_per_atom": 7, "band_gap_eV": 2.23, "gap_is_direct": false, "least_direct_gap_eV": 2.67, "density_g_per_cm3": 5.51, "volume_Å3_per_atom": 30.37, "magnetic_order_without_4f_moments": "none", "dimensions_of_bonding": 3, "is_polar": false, "nearest_neighbours_Å": {"Tm–Se": 2.85, "Pr–Se": 2.97, "Rb–Se": 3.34}, "neighbours": {"Rb1": "6 Se (2 at 3.34 and 4 at 3.44 Å) [RbSe₆ octahedron, angles 75 to 105°]", "Rb2": "6 Se (2 at 3.36, 2 at 3.42 and 2 at 3.45 Å) [RbSe₆ octahedron, angles 75 to 106°]", "Pr": "6 Se (2 at 2.97 and 4 at 2.98 Å) [PrSe₆ octahedron, angles 85 to 95°]", "Tm": "6 Se at 2.85 Å [TmSe₆ octahedron, angles 84 to 93°]", "Se1": "2 Tm at 2.85 Å, 1 Pr at 2.97 Å and 3 Rb (1 at 3.34 and 2 at 3.42 Å)", "Se2": "2 Tm at 2.85 Å, 1 Pr at 2.98 Å and 3 Rb (1 at 3.36, 1 at 3.44 and 1 at 3.45 Å)"}, "lowest_mixture_of_other_formulas": [{"formula": "RbTmSe2", "space_group": "R-3m", "share_of_atoms": 0.667, "formation_energy_eV_per_atom": -2.028, "structure_is_by_analogy": true}, {"formula": "RbPrSe2", "space_group": "R-3m", "share_of_atoms": 0.333, "formation_energy_eV_per_atom": -2.016, "structure_is_from": "the Materials Project"}], "energy_above_that_mixture_meV_per_atom": 7}, "notes_on_the_results": {"notes": ["Through its 6 Se, Pr shares edges with 6 Tm. Through its 6 Se, Tm shares edges with 3 Pr and 3 Tm. That count leaves out Rb.", "No moments survive from a start with parallel spins.", "The band gap is indirect, from Γ to the zone-boundary point k = (0, 1, 0). The least direct gap lies at a point near k = (0.5, 0.39, −0.47). Here k is in the reciprocal axes of the conventional cell."], "on_the_method": {"known_error": "On compounds with a large volume per atom in our tests, it missed measured formation enthalpies by 0.06 eV per atom and volumes by 1.7% on average. Its competing phases and elements may have used any of our builds. Put on one zero, their energies agreed within 0.13 meV per atom in nine of ten, but about one magnetic run in fifty ended in another state."}}, "run_times": {"relaxation_and_ground_state": ["The learned potential PET-OMat, first guess at the structure, which DFT may not use (12 atoms): 8 s on 4 vCPUs (AMD EPYC).", "Our DFT code, r²SCAN+rVV10 single point (12 atoms, 30 k-points, spin-polarised): 12 s on 4 vCPUs (AMD EPYC).", "Our DFT code, r²SCAN+rVV10 single point (12 atoms, 108 k-points): 5 s on 16 vCPUs (AMD EPYC).", "Our DFT code, r²SCAN+rVV10 relaxation (12 atoms, 30 k-points, 5 steps): 12 s on 16 vCPUs (Intel Xeon).", "Our DFT code, r²SCAN+rVV10 single point with band energies, 3 runs (12 atoms, 30 k-points): from 7 s (bands at 51 k-points) to 32 s (bands at 36 k-points) on 16 vCPUs, summing to 55 s.", "Together these used 21 vCPU-minutes."]}}